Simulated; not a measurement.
{"property": "core-level binding energies and their shifts (XPS)", "surface": "bare InP(110)", "species": "What this step leaves on the surface.", "step": "Dissociative adsorption, on bare InP(110): Si₂Cl₆ dissociates at its bond to SiCl₃", "equation": "Si₂Cl₆ → SiCl₃* + SiCl₃*", "notation": "A star marks what is bound to the surface. SiCl₃ is trichlorosilyl.", "molecules": ["Si₂Cl₆, hexachlorodisilane (HCDS)"], "structure_from": "r²SCAN+rVV10 in our DFT code relaxed it, after a search with a learned potential. In that functional the step's energy is -1.69 eV, where a negative one is downhill. That doesn't show that the step occurs, and the product may have lower forms.", "series": ["Core levels after a step on several surfaces: Si₂Cl₆ dissociates at its bond to SiCl₃, changing the surface"], "slab": "The slab was cut from the bulk crystal, with 5 atomic layers and a bare, relaxed back. The lowest 2 are held. Here its cell has 30 In, 30 P, 2 Si and 6 Cl in all, on 1.47 nm², which makes 0.68 of the added species per nm².", "definition": "A binding energy is the energy that takes one electron out of that atom's core shell, with the other electrons relaxed and the nuclei held, as in the main line of an X-ray photoelectron spectrum (XPS). It counts from the clean face's vacuum level, with the substrate's own lines held where they are on the clean face, as spectra are aligned in practice. A measured spectrum counts from the sample's Fermi level, and so lies several eV lower, so it's the distances between the lines here, the substrate's included, that compare with one. A shift is this line less the other, so that a positive one is a higher binding energy. Its initial-state part is the change in the depth of the shell's Kohn–Sham level without a hole, and its final-state part is the rest, which is negative where the hole is better screened. Satellites, multiplets and vibrations are left out.", "method": "Plane-wave PAW DFT in VASP 6.6.1, in r²SCAN, HSE06 and PBEsol, all on that one structure, with a cutoff of 450 eV, real-space projectors, Gaussian smearing of 0.05 eV, a shifted 2×2 mesh, and the Coulomb kernel cut off across the vacuum. The PAW files are In_d, P_GW, Si_GW and Cl_GW. Each energy is the difference of two self-consistent total energies, with and without the hole (ΔSCF). The hole is spherical and has no spin, and the rest of the core is frozen. The runs have no spin. The electron leaves the slab. Our own classical correction turns the thin slab, with a hole in every cell, into a thick solid with one hole. It treats the hole as a charge in a layered dielectric (after Komsa and Pasquarello, Phys. Rev. Lett. 110, 095505, 2013), whose permittivity is the slab's own answer to a field in r²SCAN. With a hole the bands' fillings are held, with few or no empty bands, so VASP's warnings of too few bands and of their order are expected. The energy is minimised until a step gains under 3 meV, or for at most 16 steps (twice, if those still gain over 30), in PBEsol from the ground state's orbitals, and then in each other functional from the last one's. That aims at the state which grows out of the ground state, though where the hole pulls an empty level down, electrons can drift into it. HSE06 took one point of that mesh, plus r²SCAN's change from there to the whole mesh. Charges are Bader's, from critic2, and count the hole's own. They're only a rough guide to a shift, since a hole makes its atom's basin swell, and the border between two atoms of one element moves easily. So a species' gain of Bader electrons overstates what the hole draws from the slab, most of all where its atom is bonded to the surface. A bond here is a distance within about 0.4 Å of the sum of two covalent radii.", "scale": "The calculation gives only differences, so each functional is made to match one measured line of each element, which no shift depends on: Si 2p3/2 at 107.1 eV in SiH4 gas (our estimate from the 107.3 eV that Ozaki et al., 2016 give for Si 2p, which we take for the doublet's centre); Cl 2p3/2 at 207.39 eV in HCl gas (as given by Beach, 1985); In 3d5/2 at 443.9 eV from the Fermi level in indium (as given by the X-Ray Data Booklet), with HSE06 made to match r²SCAN on InMe3 gas instead; P 2p3/2 at 137.04 eV in PH3 gas (our estimate from the 136.87 eV of Perry et al., 1974, on a later calibration). ", "known_errors": "Our lab check was on bare and ended faces of Si, Ge, diamond and SiC, small organic molecules on Si and Ge, and bare III–V faces. r²SCAN missed 31 measured shifts between two lines of one element in one sample by 0.12 eV on average, or 25% of their mean size (HSE06 by 0.12 eV and PBEsol by 0.14 eV), and by 0.6 at most, and had the right sign in 24 of the 25 of 0.2 eV or more. It missed 6 distances between lines of unlike elements by 0.17 eV on average, or 0.06% (HSE06 by 0.16 eV and PBEsol by 0.24 eV), and by 0.3 at most. In a change of those from one species or surface to another it missed by 0.23 eV, or 25% of the changes' mean size. That met our own marks. It had no case like this one, with such a species on this sort of substrate, so these values' errors may be larger. The scale of In is set in a metallic crystal, and carries over to other materials less well. On such scales r²SCAN's binding energies of gases were off from measurements by -0.1 to +0.1 eV for Sn, -1.2 to -0.3 eV for Ti, -1.1 to -0.3 eV for Cr, +0.3 to +0.4 eV for Fe and +0.2 to +0.9 eV for Co (at most 0.3%), and no other element was tested. A distance between such a line and another element's has that error too, and shifts between like compounds should be surer. On the molecules by which we chose the PAW files, r²SCAN's shifts differed on average from those of all-electron PySCF, whose whole core relaxes, by 0.18 eV for Si (7%; 6 molecules; 0.11 eV in the final-state part alone), 0.09 eV for Cl (3%; 7 molecules; 0.03 eV in the final-state part alone), 0.04 eV for In (2%; 3 molecules; 0.08 eV in the final-state part alone) and 0.25 eV for P (7%; 6 molecules; 0.10 eV in the final-state part alone). In tests on a few insulators and semiconductors, a line moved by 0.03 eV on average and 0.16 at most with the holes twice as far apart, at the same coverage (21 holes, in PBEsol); by 0.03 eV on average and 0.10 at most with a thicker slab (9 holes, in PBEsol); by 0.01 eV on average and 0.08 at most with a finer k-mesh (15 holes, in PBEsol); by 0.03 eV on average and 0.13 at most with a cutoff of 600 eV and exact projectors (9 holes, in r²SCAN). Between our thin slabs of one compound, the distance of the substrate's own lines from each other varies by up to about 0.4 eV (0.7 in SrTiO₃). No shift of a surface species from a free molecule was checked against measurements, and such a one also has the error of the face's vacuum level. The lines are for this coverage, and include the field of the species in the other cells. In three PBEsol tests outside metals, a quarter of the coverage moved a line by 0.14 to 0.37 eV, or 14 to 27% of the species' change to the vacuum level. A line also depends on its structure: bonds 0.02 Å shorter moved one molecule's Hf 4f by 0.22 eV.", "substrate": {"about": "Its own lines are of a hole on one atom near the clean slab's middle, which is only 4 Å under its outermost atoms, moved by their initial-state shifts to the mean of that element's atoms there.", "binding_energy_eV": {"In 3d5/2": {"r²SCAN": 449.21, "HSE06": 449.18, "PBEsol": 449.12}, "P 2p3/2": {"r²SCAN": 133.32, "HSE06": 133.34, "PBEsol": 133.51}}, "electronic_permittivity_in_the_slab's_middle_in_r²SCAN": 9.9, "change_of_the_vacuum_level_from_the_clean_face's_in_r²SCAN_eV": 0.21}, "lines": [{"line": "Si 2p3/2", "atom": "Si1", "which_is": "Si in Cl3Si, bonded to 3 Cl, and to P of the surface", "atoms_like_it_with_itself": 1, "bond_lengths_ang": {"Cl": [2.03, 2.06, 2.07], "surface P": [2.2]}, "height_over_the_clean_face's_outermost_heavy_atom_ang": 1.5, "binding_energy_eV": {"r²SCAN": 107.94, "HSE06": 108.01, "PBEsol": 107.68}, "shifts": [{"from": "free Si2Cl6's Si bonded to 3 Cl and Si", "eV": {"r²SCAN": -1.24, "HSE06": -1.29, "PBEsol": -1.37}, "initial-state_part_in_r²SCAN_eV": 0.47, "final-state_part_in_r²SCAN_eV": -1.71}], "in_r²SCAN": {"bader_charge_without_and_with_the_hole_e": [2.62, 1.57], "species'_gain_of_bader_electrons_with_the_hole": 1.04, "correction_for_the_hole's_images_already_included_eV": 2.26}}, {"line": "Cl 2p3/2", "atom": "Cl2", "which_is": "Cl in Cl3Si, bonded to Si", "atoms_like_it_with_itself": 2, "bond_lengths_ang": {"Si": [2.06]}, "height_over_the_clean_face's_outermost_heavy_atom_ang": 3.5, "binding_energy_eV": {"r²SCAN": 204.37, "HSE06": 204.3, "PBEsol": 204.32}, "shifts": [{"from": "free Si2Cl6's Cl bonded to Si", "eV": {"r²SCAN": -2.09, "HSE06": -2.17, "PBEsol": -2.1}, "initial-state_part_in_r²SCAN_eV": -0.63, "final-state_part_in_r²SCAN_eV": -1.46}], "in_r²SCAN": {"bader_charge_without_and_with_the_hole_e": [-0.74, 0.0], "species'_gain_of_bader_electrons_with_the_hole": 0.3, "range_of_the_like_atoms'_initial-state_shifts_from_this_one_eV": [0.0, 0.08], "correction_for_the_hole's_images_already_included_eV": 2.55}}, {"line": "Cl 2p3/2", "atom": "Cl3", "which_is": "Cl in Cl3Si, bonded to Si", "atoms_like_it_with_itself": 4, "bond_lengths_ang": {"Si": [2.03]}, "height_over_the_clean_face's_outermost_heavy_atom_ang": 3.2, "binding_energy_eV": {"r²SCAN": 205.11, "HSE06": 205.06, "PBEsol": 204.99}, "shifts": [{"from": "free Si2Cl6's Cl bonded to Si", "eV": {"r²SCAN": -1.35, "HSE06": -1.4, "PBEsol": -1.43}, "initial-state_part_in_r²SCAN_eV": 0.07, "final-state_part_in_r²SCAN_eV": -1.42}], "in_r²SCAN": {"bader_charge_without_and_with_the_hole_e": [-0.72, 0.02], "species'_gain_of_bader_electrons_with_the_hole": 0.45, "range_of_the_like_atoms'_initial-state_shifts_from_this_one_eV": [-0.25, 0.32], "correction_for_the_hole's_images_already_included_eV": 2.48}}, {"line": "Si 2p3/2", "atom": "Si4", "which_is": "Si in Cl3Si, bonded to 3 Cl, and to In of the surface", "atoms_like_it_with_itself": 1, "bond_lengths_ang": {"Cl": [2.05, 2.06, 2.14], "surface In": [2.62]}, "height_over_the_clean_face's_outermost_heavy_atom_ang": 2.0, "binding_energy_eV": {"r²SCAN": 106.94, "HSE06": 107.0, "PBEsol": 106.83}, "shifts": [{"from": "free Si2Cl6's Si bonded to 3 Cl and Si", "eV": {"r²SCAN": -2.24, "HSE06": -2.3, "PBEsol": -2.22}, "initial-state_part_in_r²SCAN_eV": -0.5, "final-state_part_in_r²SCAN_eV": -1.74}], "in_r²SCAN": {"bader_charge_without_and_with_the_hole_e": [1.89, 1.43], "species'_gain_of_bader_electrons_with_the_hole": 0.46, "correction_for_the_hole's_images_already_included_eV": 2.37}}, {"line": "In 3d5/2", "atom": "In5", "which_is": "surface In bonded to 3 P, and to Si of the species", "atoms_like_it_with_itself": 1, "bond_lengths_ang": {"P": [2.53, 2.55, 2.69], "species Si": [2.62]}, "height_over_the_clean_face's_outermost_heavy_atom_ang": -0.2, "binding_energy_eV": {"r²SCAN": 449.29, "HSE06": 449.28, "PBEsol": 449.2}, "shifts": [{"from": "the substrate's own line", "eV": {"r²SCAN": 0.08, "HSE06": 0.1, "PBEsol": 0.08}, "initial-state_part_in_r²SCAN_eV": -0.05, "final-state_part_in_r²SCAN_eV": 0.13}], "in_r²SCAN": {"bader_charge_without_and_with_the_hole_e": [0.82, 0.91], "correction_for_the_hole's_images_already_included_eV": 2.15}}, {"line": "P 2p3/2", "atom": "P6", "which_is": "surface P bonded to 3 In, and to Si of the species", "atoms_like_it_with_itself": 1, "bond_lengths_ang": {"In": [2.59, 2.63, 2.69], "species Si": [2.2]}, "height_over_the_clean_face's_outermost_heavy_atom_ang": -0.3, "binding_energy_eV": {"r²SCAN": 134.17, "HSE06": 134.21, "PBEsol": 134.26}, "shifts": [{"from": "the substrate's own line", "eV": {"r²SCAN": 0.85, "HSE06": 0.87, "PBEsol": 0.76}, "initial-state_part_in_r²SCAN_eV": 0.55, "final-state_part_in_r²SCAN_eV": 0.3}], "in_r²SCAN": {"bader_charge_without_and_with_the_hole_e": [-1.17, -1.12], "correction_for_the_hole's_images_already_included_eV": 2.13}}], "agreement_of_the_functionals": {"shifts_whose_sign_they_agree_on": 5, "shifts_whose_sign_they_disagree_on": 0, "other_shifts_within_0.1_eV_of_zero_in_one_or_more": 1, "their_mean_span": "0.08 eV, or 6% of the shifts' mean size"}, "clean_face's_top_atoms'_binding_energies_in_r²SCAN_eV": ["P bonded to 3 In, 0.0 Å deep: 133.15", "In bonded to 3 P, 0.7 Å deep: 449.51"], "structure": {"about": "In Å, with z along the outward normal. The atoms with lines are numbered, and the rest of the species and the slab's nearest atoms follow.", "cell_ang": [[12.486, 0.0, 0.0], [0.0, 11.772, 0.0], [0.0, 0.0, 23.0]], "atoms": ["Si1 0.00 0.00 0.00", "Cl2 3.29 -2.20 2.04", "Cl3 -0.19 -1.10 1.70", "Si4 3.32 -3.66 0.59", "In5 2.50 -2.62 -1.67", "P6 0.15 -1.31 -1.76", "Cl 2.62 -5.37 1.48", "Cl 5.42 -4.00 0.31", "Cl 1.67 1.20 0.20", "Cl -1.62 1.29 0.01", "P 4.29 -0.85 -1.51", "P 2.21 -4.13 -3.71", "In -2.20 -2.37 -2.08", "In 0.12 0.31 -3.84", "In 6.25 -2.32 -1.96", "In -1.95 3.57 -2.07", "In 2.16 3.55 -2.06"]}, "run_times": ["the ground state of a slab in VASP, in PBEsol and then r²SCAN, with its answer to a field (68 atoms): 1,660 s on 16 vCPUs (Intel Xeon).", "the ground state of a slab in VASP, in PBEsol and then r²SCAN and then HSE06 (68 atoms): 1,512 s on 16 vCPUs (Intel Xeon).", "a core hole of a slab in VASP, in PBEsol and then r²SCAN, 6 runs (68 atoms): 395 to 646 s each on 16 vCPUs (AMD EPYC, Intel Xeon).", "a core hole of a slab in VASP, in PBEsol and then r²SCAN and then HSE06, 6 runs (68 atoms): 938 to 1,420 s each on 16 vCPUs (AMD EPYC, Intel Xeon)."]}